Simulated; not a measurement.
{"series": "on bare Ge(100), with buckled dimers (p(2×2)): first HfL₄ dissociates at its bond to L; and in this step the fragment gives L to the face", "what_changes": "the ligand L", "about": "These values are gathered from the members' own records, and the series may have further members that aren't given here. A pair of members is compared in the methods that have both. The methods disagree on it if two put it in opposite orders, each by more than any stated margin, and it's otherwise too close to tell if one is within that margin. Signs are counted likewise. A percentage is null where the mean size is within the margin. Agreement between methods doesn't show that they're right.", "quantities": [{"quantity": "the barrier from the lowest earlier minimum on the surface to the saddle, in eV", "methods_and_checks": ["Plane-wave PAW DFT on slabs in the DFT code, with no zero-point terms. A learned potential proposed the structures, r²SCAN+rVV10 converged them, and any other method is a single point on those. This sort of step hasn't been checked against measurements. Where 17 of our saddles' energies from the gas were set against experiments, mostly for small molecules on silicon and metals, r²SCAN+rVV10 was off by 0.38 eV on average (70% of their mean size), and too low in 16. On the same structures the error was 0.30 eV (55%) in rev-vdW-DF2, 0.28 eV (51%) in RPBE. RPBE has no dispersion term, so can put a state that dispersion binds, as it does a large adsorbed molecule, far too high. The methods' agreement is therefore also counted without it."], "members": [{"member": "Cl", "note": "Its own record lists a doubt.", "r²SCAN+rVV10": 1.58, "HSE06-D3(BJ)": 1.74, "rev-vdW-DF2": 1.51, "RPBE": 1.56}, {"member": "NMe₂", "r²SCAN+rVV10": 2.22, "HSE06-D3(BJ)": 2.31, "rev-vdW-DF2": 2.2, "RPBE": 2.36}], "agreement": {"margin": 0.03, "all methods but RPBE": {"on_each_member's_sign": {"agree": 2, "disagree": 0}, "on_each_pair's_order": {"agree": 1, "disagree": 0}}, "all methods": {"on_each_member's_sign": {"agree": 2, "disagree": 0}, "on_each_pair's_order": {"agree": 1, "disagree": 0}}, "HSE06-D3(BJ) against r²SCAN+rVV10": {"on_each_member's_sign": {"agree": 2, "disagree": 0}, "on_each_pair's_order": {"agree": 1, "disagree": 0}, "mean_difference": 0.125, "mean_absolute_difference_as_percent_of_the_mean_size": 6.6, "mean_absolute_difference_in_changes_between_members_as_percent_of_their_mean_size": 10.9}, "rev-vdW-DF2 against r²SCAN+rVV10": {"on_each_member's_sign": {"agree": 2, "disagree": 0}, "on_each_pair's_order": {"agree": 1, "disagree": 0}, "mean_difference": -0.045, "mean_absolute_difference_as_percent_of_the_mean_size": 2.4, "mean_absolute_difference_in_changes_between_members_as_percent_of_their_mean_size": 7.8}, "RPBE against r²SCAN+rVV10": {"on_each_member's_sign": {"agree": 2, "disagree": 0}, "on_each_pair's_order": {"agree": 1, "disagree": 0}, "mean_difference": 0.06, "mean_absolute_difference_as_percent_of_the_mean_size": 4.2, "mean_absolute_difference_in_changes_between_members_as_percent_of_their_mean_size": 25.0}}}, {"quantity": "the largest rise on the whole way from the reactants to the products, any desorption included, in eV", "methods_and_checks": ["Plane-wave PAW DFT on slabs in the DFT code, with no zero-point terms. A learned potential proposed the structures, r²SCAN+rVV10 converged them, and any other method is a single point on those. This sort of step hasn't been checked against measurements. Where 17 of our saddles' energies from the gas were set against experiments, mostly for small molecules on silicon and metals, r²SCAN+rVV10 was off by 0.38 eV on average (70% of their mean size), and too low in 16. On the same structures the error was 0.30 eV (55%) in rev-vdW-DF2, 0.28 eV (51%) in RPBE. RPBE has no dispersion term, so can put a state that dispersion binds, as it does a large adsorbed molecule, far too high. The methods' agreement is therefore also counted without it."], "members": [{"member": "Cl", "note": "Its own record lists a doubt.", "r²SCAN+rVV10": 1.58, "HSE06-D3(BJ)": 1.74, "rev-vdW-DF2": 1.51, "RPBE": 1.56}, {"member": "NMe₂", "r²SCAN+rVV10": 2.22, "HSE06-D3(BJ)": 2.31, "rev-vdW-DF2": 2.2, "RPBE": 2.36}], "agreement": {"margin": 0.03, "all methods but RPBE": {"on_each_member's_sign": {"agree": 2, "disagree": 0}, "on_each_pair's_order": {"agree": 1, "disagree": 0}}, "all methods": {"on_each_member's_sign": {"agree": 2, "disagree": 0}, "on_each_pair's_order": {"agree": 1, "disagree": 0}}, "HSE06-D3(BJ) against r²SCAN+rVV10": {"on_each_member's_sign": {"agree": 2, "disagree": 0}, "on_each_pair's_order": {"agree": 1, "disagree": 0}, "mean_difference": 0.125, "mean_absolute_difference_as_percent_of_the_mean_size": 6.6, "mean_absolute_difference_in_changes_between_members_as_percent_of_their_mean_size": 10.9}, "rev-vdW-DF2 against r²SCAN+rVV10": {"on_each_member's_sign": {"agree": 2, "disagree": 0}, "on_each_pair's_order": {"agree": 1, "disagree": 0}, "mean_difference": -0.045, "mean_absolute_difference_as_percent_of_the_mean_size": 2.4, "mean_absolute_difference_in_changes_between_members_as_percent_of_their_mean_size": 7.8}, "RPBE against r²SCAN+rVV10": {"on_each_member's_sign": {"agree": 2, "disagree": 0}, "on_each_pair's_order": {"agree": 1, "disagree": 0}, "mean_difference": 0.06, "mean_absolute_difference_as_percent_of_the_mean_size": 4.2, "mean_absolute_difference_in_changes_between_members_as_percent_of_their_mean_size": 25.0}}}]}